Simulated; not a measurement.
{"formula": "RhSbTe", "space_group": "Pca2_1", "property": "relaxed structure and formation energy", "method": {"name": "r²SCAN", "program": "dft", "known_error": "On compounds other than oxides and halides in our tests, it missed measured formation enthalpies by 0.06 eV per atom and volumes by 1.6% on average. Its competing phases and elements may have used any of our builds. Put on one zero, their energies agreed within 0.13 meV per atom in nine of ten, but about one magnetic run in fifty ended in another state."}, "notes": ["A learned potential took the relaxation's first steps, and DFT finished it. No distortion of lower symmetry was looked for, except any that an order of spins or orbitals brings, so the crystal may be unstable against one.", "The values with spin–orbit coupling rest on a further run, with no atom moved. All the others leave it out.", "The hull is built from a list of measured and predicted phases of these elements, in the same method. Most of those were relaxed by a learned potential and then loosely by DFT, which in a few left the potential's cell as it was.", "In our tests the cohesive energies of 22 transition metals missed by 0.4 eV per atom on average, and a compound carries its elements' errors in proportion.", "The formation energy is relative to fcc Rh, rhombohedral Sb and trigonal Te."], "caution": "Some of these results are doubtful; see the notes after them.", "values": {"formation_energy_eV_per_atom": -0.56, "energy_above_hull_meV_per_atom": 0, "cohesive_energy_eV_per_atom": 3.98, "band_gap_eV": 0.41, "gap_is_direct": false, "least_direct_gap_eV": 0.65, "density_g_per_cm3": 8.72, "volume_Å3_per_atom": 22.36, "magnetic_order": "none", "formation_energy_with_spin_orbit_eV_per_atom": -0.551, "band_gap_with_spin_orbit_eV": 0.4, "least_direct_gap_with_spin_orbit_eV": 0.58, "dimensions_of_bonding": 3, "is_polar": true, "nearest_neighbours_Å": {"Rh–Sb": 2.65, "Rh–Te": 2.69}, "neighbours": {"Rh": "3 Sb at 2.65 Å and 3 Te (2 at 2.69 and 1 at 2.70 Å)", "Sb": "3 Rh at 2.65 Å and 1 Te at 2.82 Å [2 more Te at 3.56 to 3.64 Å]", "Te": "3 Rh (2 at 2.69 and 1 at 2.70 Å) and 1 Sb at 2.82 Å"}, "shortest_distances_of_other_pairs_Å": {"Sb–Sb": 3.58}, "lowest_mixture_of_other_formulas": [{"formula": "Rh2SbTe3", "space_group": "Pm", "share_of_atoms": 0.667, "formation_energy_eV_per_atom": -0.491, "structure_is_by_analogy": true}, {"formula": "RhSb2", "space_group": "P2_1/c", "share_of_atoms": 0.333, "formation_energy_eV_per_atom": -0.505, "structure_is_from": "the Materials Project"}], "energy_above_that_mixture_meV_per_atom": -64}, "measured": ["Measured on RhSbTe (pyrite type): density 8.96 g/cm³ (298 K, X-ray density)."], "structure": {"cell": {"a": 6.448, "b": 6.459, "c": 6.443}, "sites": [["Rh", "4a", 0.0033, 0.2466, 0], ["Sb", "4a", 0.1278, 0.1199, 0.371], ["Te", "4a", 0.1249, 0.6271, 0.1235]], "relaxed_in": "r²SCAN", "before_relaxation": {"source": "a calculated one from the Alexandria database", "space_group": "Pca2_1", "cell": {"a": 6.478, "b": 6.486, "c": 6.473}, "sites": [["Rh", "4a", 0.0029, 0.2473, 0], ["Sb", "4a", 0.1288, 0.1193, 0.3702], ["Te", "4a", 0.1253, 0.6266, 0.124]]}}, "notes_on_the_results": {"notes": ["With a gap as narrow as this crystal's, r²SCAN can put the wrong valley lowest, as it does in Ge.", "Through its 3 Te, Rh shares corners with 6 Rh (Rh–Te–Rh 117°). That count leaves out Sb.", "Another structure of this formula, one from Alexandria in space group P2_1/c, lies 2 meV per atom above the crystal, which counts as a tie, and its volume is about 4% larger.", "No moments survive from a start with parallel spins.", "The band gap is indirect, from a point near k = (0.33, 0.33, 0) to Γ. The least direct gap lies at a point near k = (0, 0.22, 0). Here k is in the reciprocal axes of the conventional cell.", "Without spin–orbit coupling, a narrow gap in r²SCAN of a compound of Sb, Te, Hg or Tl can be too wide as well as too narrow."]}, "run_times": {"relaxation_and_ground_state": ["The learned potential PET-MAD, first guess at the structure, which DFT may not use (12 atoms): 18 s on 4 vCPUs (AMD EPYC).", "r²SCAN single point, 3 runs (12 atoms): from 12 s (54 k-points) to 28 s (128 k-points) on 4 vCPUs (AMD EPYC), summing to 59 s.", "r²SCAN relaxation (12 atoms, 96 k-points, 7 steps): 15 s on 16 vCPUs (AMD EPYC).", "r²SCAN single point with band energies, 2 runs (12 atoms, 96 k-points): 14 s (bands at 92 k-points) and 15 s (bands at 85 k-points) on 16 vCPUs (AMD EPYC).", "r²SCAN+SOC single point with band energies (12 atoms, 54 k-points, bands at 16 k-points): 21 s on 16 vCPUs (AMD EPYC).", "Together these used 22 vCPU-minutes."]}}